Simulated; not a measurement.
{"formula": "BiPtSe", "space_group": "P2_13", "property": "shifts of the vibrations at Γ with pressure", "method": {"name": "harmonic modes at Γ, from force constants by perturbation theory in r²SCAN, in cells with 2% less and more volume, with the shape and atoms relaxed", "program": "The DFT code, with our own scripts for the modes and their slopes", "known_error": "In our only test on a metal, Sb, the slope was nearly twice the measured one, while in 14 insulators without moments, half of 62 measured slopes, all under 10 cm⁻¹ per GPa, were met within 0.4."}, "notes": ["A Grüneisen parameter is −d ln ν/d ln V, and a slope is that times the frequency over the bulk modulus, both at zero pressure and 0 K.", "In our tests, two codes' Grüneisen parameters differed by up to 0.15 for lines above 170 cm⁻¹, and mostly by up to 0.4 for those from 90 to 150, and none under 90 was compared. For a line near 90 cm⁻¹ that pressure softens fast, they were −5.9 and −4.4.", "In our tests on 20 non-magnetic metals in r²SCAN, 1.5 times the k-points along each axis changed the highest line's Grüneisen parameter by 3% or less in 18, and by 10 and 14% in the other two.", "The k-points can move a metal's low modes far: in our tests a denser mesh raised one by half in one metal, and made a large imaginary one real in another.", "The vibrations are calculated without spin–orbit coupling, which can shift them with such heavy atoms."], "caution": "Some of these results are doubtful; see the notes after them.", "values": {"highest_mode_slope_cm-1_per_GPa": 2.4, "highest_mode_gruneisen_parameter": 1.4, "least_gruneisen_parameter_of_modes_from_50_cm-1": -0.7, "modes": [{"frequency_cm-1": 58, "symmetry": "T", "allowed_in": "Raman and infrared", "gruneisen_parameter": -0.7, "slope_cm-1_per_GPa": -0.4, "kinetic_energy_and_motion": "Bi 51%, Pt 34%, Se 16%"}, {"frequency_cm-1": 58, "symmetry": "A", "allowed_in": "Raman", "gruneisen_parameter": 0.5, "slope_cm-1_per_GPa": 0.3, "kinetic_energy_and_motion": "Bi 68%, Pt 19%"}, {"frequency_cm-1": 67, "symmetry": "E", "allowed_in": "Raman", "gruneisen_parameter": 0.8, "slope_cm-1_per_GPa": 0.5, "kinetic_energy_and_motion": "Pt 57%, Bi 40%"}, {"frequency_cm-1": 78, "symmetry": "T", "allowed_in": "Raman and infrared", "gruneisen_parameter": 0.4, "slope_cm-1_per_GPa": 0.3, "kinetic_energy_and_motion": "Pt 59%, Bi 36%"}, {"frequency_cm-1": 110, "symmetry": "A", "allowed_in": "Raman", "gruneisen_parameter": 1.4, "slope_cm-1_per_GPa": 1.5, "kinetic_energy_and_motion": "Pt 79%, Bi 21%"}, {"frequency_cm-1": 113, "symmetry": "T", "allowed_in": "Raman and infrared", "gruneisen_parameter": 1.9, "slope_cm-1_per_GPa": 2.2, "kinetic_energy_and_motion": "Pt 74%, Bi 23%; stretches Pt–Bi"}, {"frequency_cm-1": 123, "symmetry": "E", "allowed_in": "Raman", "gruneisen_parameter": 1.6, "slope_cm-1_per_GPa": 2.0, "kinetic_energy_and_motion": "Bi 48%, Se 31%, Pt 21%; stretches Pt–Bi"}, {"frequency_cm-1": 125, "symmetry": "T", "allowed_in": "Raman and infrared", "gruneisen_parameter": 1.7, "slope_cm-1_per_GPa": 2.1, "kinetic_energy_and_motion": "Bi 46%, Se 31%, Pt 23%; stretches Pt–Bi"}, {"frequency_cm-1": 143, "symmetry": "T", "allowed_in": "Raman and infrared", "gruneisen_parameter": 1.8, "slope_cm-1_per_GPa": 2.5, "kinetic_energy_and_motion": "Bi 65%, Pt 31%; stretches Pt–Bi"}, {"frequency_cm-1": 151, "symmetry": "T", "allowed_in": "Raman and infrared", "gruneisen_parameter": 2.6, "slope_cm-1_per_GPa": 4.0, "kinetic_energy_and_motion": "Se 58%, Pt 31%; stretches Pt–Se"}, {"frequency_cm-1": 153, "symmetry": "E", "allowed_in": "Raman", "gruneisen_parameter": 3.0, "slope_cm-1_per_GPa": 4.6, "kinetic_energy_and_motion": "Se 66%, Pt 22%; stretches Pt–Se"}, {"frequency_cm-1": 160, "symmetry": "A", "allowed_in": "Raman", "gruneisen_parameter": 1.1, "slope_cm-1_per_GPa": 1.8, "kinetic_energy_and_motion": "Se 86%"}, {"frequency_cm-1": 165, "symmetry": "T", "allowed_in": "Raman and infrared", "gruneisen_parameter": 2.5, "slope_cm-1_per_GPa": 4.2, "kinetic_energy_and_motion": "Se 86%; stretches Pt–Se"}, {"frequency_cm-1": 166, "symmetry": "T", "allowed_in": "Raman and infrared", "gruneisen_parameter": 1.4, "slope_cm-1_per_GPa": 2.4, "kinetic_energy_and_motion": "Se 82%, Bi 16%"}], "bulk_modulus_GPa": 100}, "structure": {"cell": {"a": 6.505}, "sites": [["Bi", "4a", 0.3716, 0.3716, 0.3716], ["Pt", "4a", 0.0104, 0.0104, 0.0104], ["Se", "4a", 0.6201, 0.6201, 0.6201]], "relaxed_in": "r²SCAN", "starting_structure": "a calculated one from the Materials Project"}, "ground_state": {"method": "r²SCAN", "program": "dft", "energy_above_hull_meV_per_atom": 0, "magnetic_order": "none"}, "notes_on_the_results": {"notes": ["If it's really a metal, free electrons largely hide the infrared lines.", "A separate calculation of its harmonic spectrum, by frozen waves, found no imaginary mode at its own wavevectors."]}, "run_times": {"this_property": ["r²SCAN relaxation in a fixed cell, 3 runs (12 atoms, 432 k-points, 4 steps): 22 to 24 s each on 16 vCPUs (AMD EPYC), summing to 70 s.", "r²SCAN DFPT Γ-point phonons with their ground state, 3 runs (12 atoms, 432 k-points): 17 to 21 min each on 16 vCPUs (AMD EPYC), summing to 57 min.", "Together these used 16 vCPU-hours."]}}